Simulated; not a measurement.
{"formula": "NiZrTeO6", "space_group": "P-31c", "property": "band gap and magnetic moments under pressure", "method": {"name": "r²SCAN+U (U = 2.4 eV on Ni), from cells of slightly less and more volume with the shape and atoms relaxed, at 0 K", "program": "dft", "known_error": "In our tests of r²SCAN on nine mostly stiff crystals without moments, the gap's dE/d ln V was on average 1.0 eV from the measured one and its dE/dP 7 meV per GPa, though a soft crystal's error per GPa can be many times that, and those tests say nothing of a magnet's slopes."}, "notes": ["The slopes leave out spin–orbit coupling, which can change them.", "The remaining notes are on the crystal's structure and ground state.", "In our tests on oxides of divalent Mn or Ni, the gap in r²SCAN with a U was mostly too narrow, by up to 1.8 eV.", "r²SCAN+U can choose the wrong magnetic order, or give one to a crystal that really has none."], "values": {"gap_slope_with_pressure_meV_per_GPa": 26.4, "gap_slope_with_log_volume_eV": -3.45, "least_direct_gap_slope_with_log_volume_eV": -3.65, "log_moment_slope_with_log_volume": 0.0, "hydrostatic_bulk_modulus_GPa": 130}, "structure": {"cell": {"a": 5.272, "c": 8.773}, "sites": [["Ni", "2b", 0, 0, 0], ["Zr", "2c", "1/3", "2/3", 0.25], ["Te", "2d", "2/3", "1/3", 0.25], ["O", "12i", 0.0247, 0.36, 0.6303]], "relaxed_in": "r²SCAN+U (U = 2.4 eV on Ni)", "starting_structure": "a calculated one from the Alexandria database"}, "ground_state": {"method": "r²SCAN+U", "program": "dft", "energy_above_hull_meV_per_atom": 141, "band_gap_eV": 3.2, "band_gap_with_spin_orbit_eV": 3.21, "magnetic_order": "antiferromagnetic"}, "notes_on_the_results": {"notes": ["With 2% less and more volume (steps of 0.02 in ln V), and the shape and atoms relaxed, in the same magnetic order, the pressure changes by +2.75 and −2.46 GPa, which is a bulk modulus of 130 GPa. Each 1% of volume changes a by 0.19% and c by 0.61%.", "The r²SCAN+U gap changes by +69 meV when squeezed and by −69 meV when stretched, so dE/d ln V is −3.45 eV and dE/dP is 26.4 meV per GPa.", "The least direct gap changes by +74 meV when squeezed and by −71 meV when stretched, so its dE/d ln V is −3.65 eV and its dE/dP is 28.0 meV per GPa.", "The integral of the spin density's size, which is 0.22 μB per atom, changes by 0.00% when squeezed and by 0.00% when stretched, so d ln m/d ln V is 0.00."]}, "run_times": {"this_property": ["r²SCAN+U relaxation in a fixed cell, 5 runs (18 atoms, 245 k-points, spin-polarised): from 19 s (2 steps) to 38 s (3 steps) on 16 vCPUs (AMD EPYC), summing to 2.3 min.", "r²SCAN+U single point with band energies, 3 runs (18 atoms, 245 k-points, bands at 32 k-points, spin-polarised): 18 to 20 s each on 16 vCPUs (AMD EPYC), summing to 58 s.", "Together these used 52 vCPU-minutes."]}}